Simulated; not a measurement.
{"formula": "Y6ZnIn", "space_group": "I4/mmm", "property": "magnetic ordering temperature, exchange couplings and magnons", "method": {"name": "r²SCAN linear response, with a classical Monte Carlo", "program": "The DFT code and UppASD 6.0.2"}, "notes": ["The spins are turned slightly, with all the electrons free to relax, and the energy is mapped on E = −Σ J e·e over pairs of unit vectors, so a positive J favours parallel spins.", "The response is on a k-mesh of 200 points, with 172 empty bands and a smearing of 0.1 eV.", "The Curie–Weiss temperature is much rougher than an ordering temperature, and can have the wrong sign where couplings compete.", "A coupling's neighbours are the number of such pairs that an atom of its first site has, on average.", "An element's sites are numbered as they come in the structure."], "caution": "Some of these results are doubtful; see the notes after them.", "structure": {"cell": {"a": 5.311, "c": 16.48}, "sites": [["Y", "4e", 0, 0, 0.2514], ["Y", "8g", 0, 0.5, 0.1083], ["Zn", "2a", 0, 0, 0], ["In", "2b", 0, 0, 0.5]], "relaxed_in": "r²SCAN", "starting_structure": "a calculated one from the Alexandria database"}, "values": {"neel_temperature_K": 520, "mean_field_temperature_K": 677, "curie_weiss_temperature_K": 222, "model_keeps_the_order": true, "magnon_bandwidth_meV": 532, "fastest_magnon_speed_km_per_s": 67, "mean_spins_with_what_they_induce_μB": {"Y2": 1.26}, "chief_couplings": [{"pair": "Y2–Y2", "distance_Å": 3.57, "neighbours": 1, "spins": "parallel", "J_meV": 34.6}, {"pair": "Y2–Y2", "distance_Å": 3.76, "neighbours": 4, "spins": "parallel", "J_meV": 23.9}, {"pair": "Y2–Y2", "distance_Å": 5.31, "neighbours": 4, "spins": "parallel", "J_meV": -5.9}, {"pair": "Y2–Y2", "distance_Å": 5.99, "neighbours": 4, "spins": "opposed", "J_meV": -8.2}, {"pair": "Y2–Y2", "distance_Å": 6.4, "neighbours": 2, "spins": "parallel", "J_meV": -3.8}, {"pair": "Y2–Y2", "distance_Å": 6.4, "neighbours": 2, "spins": "parallel", "J_meV": -0.7}, {"pair": "Y2–Y2", "distance_Å": 7.07, "neighbours": 4, "spins": "opposed", "J_meV": -9.0}, {"pair": "Y2–Y2", "distance_Å": 8.24, "neighbours": 2, "spins": "opposed", "J_meV": 3.9}]}, "ground_state": {"method": "r²SCAN", "program": "dft", "energy_above_hull_meV_per_atom": 54, "magnetic_order": "antiferromagnetic"}, "notes_on_the_results": {"notes": ["In this calculation it is a metal.", "All of one atom's couplings add up to: Y2 +175 meV. In such a sum each counts as positive where it favours this order. The model fades them out between 7 and 14 Å, and each sum is of the faded ones, though the chief couplings are given whole. In the model, parallel spins lie 59 meV per spin above this order, with the structure held.", "In the model this order is stable against every small turn, so no spiral, canting or other order lies lower.", "The magnons are from linear spin-wave theory without anisotropy. The higher magnons would be broadened by the electrons' spin flips.", "The remaining notes are on the crystal's structure and ground state.", "DFT often gives a metal weak moments that the real one lacks, so this one's may not be real."]}, "run_times": {"this_property": ["r²SCAN single point (16 atoms, 32 k-points, spin-polarised, light settings): 14 s on 4 vCPUs (AMD EPYC).", "r²SCAN single point with exchange couplings (16 atoms, 200 k-points, spin-polarised): 40 min on 16 vCPUs (AMD EPYC).", "UppASD, classical Heisenberg Monte Carlo temperature scan with the model's ground state and spin waves (8 spins and 792 couplings per cell, supercells of some thousands of spins): 60 s on 16 vCPUs (Intel Xeon).", "Together these used 11 vCPU-hours."]}}